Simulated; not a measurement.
{"formula": "Hf2Ni21B6", "space_group": "Fm-3m", "property": "Bader charges", "method": {"name": "r²SCAN, with Bader's analysis of the density", "program": "our DFT code", "known_error": "In our tests on over 100 crystals, our DFT code's and VASP's mean charges of an element differed by 0.01 e in the median, and by about 0.3 e at most, in perchlorates, where our DFT code's match a calculation with all the electrons."}, "notes": ["Sites are numbered by element in the order of the structure's list, and are given only where an element's atoms differ by 0.05 e or more.", "A Bader charge is not an oxidation state: in a salt it's usually smaller, and in an alloy it also counts how the atoms share the space.", "Our own script averages the atoms' charges, and gives any maximum of the density on a bond between two like atoms of a non-metal or metalloid to those atoms.", "Electrons between the atoms, as in an electride, count as an atom's unless the density has a maximum there.", "The values leave out spin–orbit coupling."], "structure": {"cell": {"a": 10.479}, "sites": [["Hf", "8c", 0.25, 0.25, 0.25], ["Ni", "4a", 0, 0, 0], ["Ni", "32f", 0.3858, 0.3858, 0.3858], ["Ni", "48h", 0, 0.1696, 0.1696], ["B", "24e", 0.2689, 0, 0]], "relaxed_in": "r²SCAN", "starting_structure": "a calculated one from the Materials Project"}, "values": {"mean_charges_e": {"Hf": 1.7, "Ni": -0.08, "B": -0.29}, "charges_of_unlike_sites_e": {"Ni1": 0.17, "Ni2": -0.08, "Ni3": -0.1}, "mean_basin_volumes_Å3": {"Hf": 12.1, "Ni": 10.5, "B": 7.2}}, "ground_state": {"method": "r²SCAN", "program": "our DFT code", "energy_above_hull_meV_per_atom": 0, "magnetic_order": "none"}, "run_times": {"this_property": ["Our DFT code, r²SCAN single point with Bader charges (29 atoms, 7×7×7 k-mesh): 43 s on 16 vCPUs (AMD EPYC)."]}}